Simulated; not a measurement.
{"formula": "CH3O7PrS", "space_group": "P4_3", "property": "Bader charges", "method": {"name": "r²SCAN+rVV10, with Bader's analysis of the density", "program": "our DFT code", "known_error": "In our tests on ten compounds of lanthanides with 4f in the core, our DFT code's charge on the lanthanide was 0.03 to 0.08 e higher than VASP's, and no other element's differed by more."}, "notes": ["Sites are numbered by element in the order of the structure's list, and are given only where an element's atoms differ by 0.05 e or more.", "A Bader charge is not an oxidation state: in a salt it's usually smaller, and in an alloy it also counts how the atoms share the space.", "Our own script averages the atoms' charges, and gives any maximum of the density on a bond between two like atoms of a non-metal or metalloid to those atoms.", "The remaining notes are on the crystal's structure and ground state.", "Pr is calculated as trivalent, with its 4f electrons held in the core, so their moment and levels are left out. Its PAW file is pslibrary's, regenerated with an added f projector that was set by agreement with VASP.", "Pr's filled 4f level can really lie above the anions' bands, and narrow the gap greatly.", "The gap in r²SCAN+rVV10 is usually too narrow, unless a real 4f level lies inside it."], "values": {"mean_charges_e": {"Pr": 2.4, "H": 0.46, "C": 1.69, "S": 4.11, "O": -1.37}, "charges_of_unlike_sites_e": {"H1": 0.12, "H2": 0.63, "H3": 0.64, "O1": -1.31, "O2": -1.44, "O3": -1.45, "O4": -1.29, "O5": -1.43, "O6": -1.26, "O7": -1.43}, "mean_basin_volumes_Å3": {"Pr": 16.5, "H": 2.9, "C": 6.3, "S": 3.3, "O": 14.8}}, "structure": {"cell": {"a": 6.903, "c": 11.646}, "sites": [["Pr", "4a", 0.1092, 0.3533, 0], ["H", "4a", 0.0039, 0.8348, 0.9575], ["H", "4a", 0.1715, 0.5944, 0.7739], ["H", "4a", 0.3728, 0.5363, 0.8206], ["C", "4a", 0.0913, 0.8434, 0.0359], ["S", "4a", 0.2567, 0.384, 0.3106], ["O", "4a", 0.0084, 0.8577, 0.3227], ["O", "4a", 0.1363, 0.3259, 0.2116], ["O", "4a", 0.1352, 0.4662, 0.4015], ["O", "4a", 0.1366, 0.6909, 0.0882], ["O", "4a", 0.2108, 0.6441, 0.6058], ["O", "4a", 0.2392, 0.5618, 0.8445], ["O", "4a", 0.3998, 0.5336, 0.2744]], "relaxed_in": "r²SCAN+rVV10", "starting_structure": "a measured one from the Crystallography Open Database"}, "ground_state": {"method": "r²SCAN+rVV10", "program": "our DFT code", "energy_above_hull_meV_per_atom": 25, "magnetic_order_without_4f_moments": "none"}, "run_times": {"this_property": ["Our DFT code, r²SCAN+rVV10 single point with Bader charges (52 atoms, 64 k-points): 43 s on 16 vCPUs (AMD EPYC)."]}}